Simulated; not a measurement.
{"subject": "InAlP₂ with S on 6.25% of the P sites (1.4×10²¹ cm⁻³)", "series": ["Dopants on 6.25% of the P sites of InAlP₂ (1.4×10²¹ cm⁻³)", "S on P in InAlP₂"], "host": {"name": "InAlP₂", "space_group": "P-4m2", "conventional_vectors_ang": {"a": [0.0, -4.016, 0.0], "b": [4.016, 0.0, 0.0], "c": [0.0, 0.0, 5.694]}, "about": "Its lattice was relaxed beforehand in our DFT code, with r²SCAN. It's an ordered model of an alloy whose real crystals are usually disordered.", "conduction_edge_at": "M", "valence_edge_at": "Γ"}, "cell": {"about": "One neutral dopant in a periodic cell with the undoped lattice, so the dopants form an ordered array, all of them substitutional, with no pairs, clusters or compensating defects. It doesn't show whether so much can be dissolved, or how much of it would be active in a real sample. In particular, one neutral dopant can't form a negative DX centre by taking another's electron.", "formula": "In8Al8P15S", "nearest_dopants_apart_ang": 9.8, "vectors_ang": [[0.0, 8.033, 5.694], [8.033, 0.0, -5.694], [0.0, 8.033, -5.694]]}, "structure": {"method": "r²SCAN in VASP 6.6.1 (our patched build), on a k-mesh of 3×3×3, through Γ, with our own optimiser. PBEsol first relaxed 6 starts with no symmetry in a cell of 64 atoms: the dopant on its site, with its neighbours moved out or in, with a bond broken in either of two ways, and shaken. r²SCAN then relaxed the lowest few there, each with the symmetry that it nearly had, and the best once more with no symmetry and a bond stretched. The lowest, and up to three others that might be lower at this concentration, were then relaxed in this cell. A form with less symmetry is taken only if it's lower by about 0.03 eV. In r²SCAN, a dopant whose valence differs from the replaced atom's began with a moment, and unless one is given lost it, or was lower without it. A hybrid's own relaxation, which wasn't run, might trap a carrier that this leaves free.", "site": "P site, beside 2 Al and 2 In", "point_group": "mm2", "keeps_the_site's_symmetry": true, "dopant's_move_ang": 0.03, "bonds_ang": ["Al 2.414", "Al 2.414", "In 2.678", "In 2.678"], "the_replaced_atom's_bonds_ang": ["Al 2.389", "Al 2.389", "In 2.538", "In 2.538"], "atoms_near_the_dopant_ang": ["S 0.000 0.000 0.000", "Al 2.034 0.000 1.301", "Al -2.034 0.000 1.301", "In 0.000 -2.101 -1.660", "In 0.000 2.101 -1.660", "P 1.995 -2.007 2.551", "P -1.995 2.007 2.551", "P 1.995 2.007 2.551", "P -1.995 -2.007 2.551", "P 3.997 0.000 -0.033", "P -3.997 0.000 -0.033", "P 0.000 4.006 -0.010", "P 0.000 -4.006 -0.010"]}, "lattice_strain": {"method": "r²SCAN in VASP 6.6.1 (our patched build): the doped cell's stress, less the undoped cell's and corrected for the plane waves' cutoff and the forces left on its atoms, over the host's stiffness. This is the strain that would free the cell, to first order, averaged over the dopant's orientations. It includes the free carriers' own effect. The bands below are at the undoped lattice, and the gap's further change is the undoped host's under this strain, in r²SCAN.", "known_error": "Against measured lattices, for 17 dopants in Si, Ge, diamond, GaAs, GaSb and two oxides, the median error in the strain over the dopants' density was 0.25 Å³, or 9%, with every sign right, which passed our check. In those oxides, Nb's in SrTiO₃ was 1% too large, and Sn's in In₂O₃ 37% too small. It has no layered host. ", "mean_linear_strain_percent": -0.006, "by_axis_percent": {"across c": -0.293, "along c": 0.569}, "linear_strain_over_the_dopants'_density_ang3": -0.04, "gap's_further_change_eV": -0.03}, "bands": {"method": "Each method is a self-consistent run in VASP 6.6.1 (our patched build) on the structure above, with a Gaussian smearing of 0.08 eV and no spin–orbit coupling. Our own script unfolds its orbitals by projecting them on the host's Bloch states. A doped cell's band edge is where most of the weight of the host's edge state has gone, so the dopant's own states may lie in the gap beyond it. Where the dopant splits degenerate states, an edge or valley is the mean of those that fold onto one k-point of the cell. Changes are from the same cell with no dopant, and an edge's own shift is against the mean potential at the cores of the host's atoms beyond the dopant's neighbours. A share on an atom is that of the weight within all the atoms' spheres. Carriers count as free where over half of their orbital (or 35%, if that gives a whole number of them) lies on the host's few states nearest the edge, or nearly all on its nearest dozen, and the edge itself holds some. Two filled orbitals that share one such state evenly count as one. The plane waves reach 330 eV, with the PAW files Al_GW, In_d_GW, P_GW and S_GW. The undoped host's Fermi surface for that many carriers comes from fine k-meshes of its primitive cell, in the same method, at 0 K, and gives the rigid bands' values. The unfolded band's shift and slope at 4 pairs of k-points then give the values with the dopant, and those with the same carriers in a uniform background in its place. Those points lie away from the array's Bragg planes, on HSE06's surface for the nearest of 0.5, 1, 2 or 3 carriers in the cell. An ordered array also slows an orbital just by mixing in the host's states that it folds nearby, as a random alloy wouldn't. So the slope is divided by that which the same mixture of up to 14 of the nearest would have in the rigid bands. The Fermi level and the edges keep the array's repulsion between those states, except among nearly level ones, whose mean is taken. The optical mass is ne²/ε₀ωp², with ωp unscreened, so a measured plasma edge lies lower by about √ε∞. It has no enhancement by phonons. None of these functionals has the carriers' dynamical screening, which narrows a real doped crystal's gap, and only the hybrid has part of their exchange.", "known_error": "The masses missed our check against measured plasma energies: for 10 pairs of host and dopant, HSE06's median error was 32%, and the meta-GGAs' 19 to 34%. In HSE06, Mo in In₂O₃ got no mass, and counts as a miss. P in Ge was within 1%, Sn in In₂O₃ about 10% too light, C in GaAs 45% too heavy, and Nb in SrTiO₃ 65% too light. Two labs' masses for Al in ZnO themselves differ by a factor of 1.8. The rise of the absorption edge, or of the Fermi level over the valence edge, missed our check: for 10 donors in oxides and GaN, HSE06's was always above the measured one, by a median of 0.24 eV, or 82%, and the meta-GGAs' by 0.23 to 0.29 eV. It had the right order in 39 of the 41 pairs of one lab's samples that differ by over 0.05 eV. The gap's narrowing by carriers missed our check: for Si in β-Ga₂O₃ and Zn in GaAs, HSE06 gave only about 12% of that inferred from measurements, and the meta-GGAs about 5%. In our tests on F in ZnO and Al in Si, a cutoff of 620 eV with finer grids moved the meta-GGAs' change of gap, Fermi level and mass by at most 1%. For Al in 54 atoms of Si, a finer k-mesh moved HSE06's by 3%, 1% and under 1%. The array's shape matters. For 147 dopants in two shapes of cell, scaled to one concentration, r²SCAN's change of gap differed by a median of 0.012 eV (28% of it), and for one in ten by over 0.04 eV, or more than its own size. Between two shapes of cell, for 120 donors and acceptors in r²SCAN, the dopant's effect on the Fermi level differed by a median of 0.006 eV (2% of its depth), and for one in ten by over 0.04 eV (9%). Its effect on the mass differed by under 4% of the mass for nine in ten. ", "HSE06, a screened hybrid": {"k_mesh": "2×2×2, shifted off Γ", "spin": "It was run without spin.", "outcome": "Each dopant gives 1 free electron to the host's conduction band, or 1.4×10²¹ cm⁻³.", "undoped_gap_eV": 2.266, "gap_change_eV": -0.009, "conduction_edge": {"shift_eV": -0.119, "weight_kept_percent": 87, "on_the_dopant_percent": 4.7, "split_between": [{"shift_eV": -0.291, "weight_percent": 37}, {"shift_eV": 0.014, "weight_percent": 59}]}, "valence_edge": {"shift_eV": -0.109, "weight_kept_percent": 95, "on_the_dopant_percent": 1.9}, "next_valleys": [{"band": "conduction", "at": "0.21 of the way from Γ to Z", "from_the_edge_when_undoped_eV": 0.135, "change_eV": -0.028}, {"band": "conduction", "at": "R", "from_the_edge_when_undoped_eV": 0.323, "change_eV": -0.042}], "free_electrons": {"with_the_dopant": {"fermi_level_above_the_conduction_edge_eV": 0.416, "fermi_level_above_the_valence_edge_eV": 2.673, "optical_mass_in_electron_masses": 0.42, "unscreened_plasma_energy_eV": 2.11}, "undoped_in_a_uniform_background": {"gap_change_eV": -0.07, "fermi_level_above_the_conduction_edge_eV": 0.437, "optical_mass_in_electron_masses": 0.428, "unscreened_plasma_energy_eV": 2.09}, "undoped_with_rigid_bands": {"fermi_level_above_the_conduction_edge_eV": 0.415, "optical_mass_in_electron_masses": 0.436, "optical_mass_by_axis": {"across c": 0.485, "along c": 0.362}, "unscreened_plasma_energy_eV": 2.08, "states_at_the_fermi_level_per_eV_cm3": 6.9e+21}}, "band_at_the_fermi_surface": {"slope_over_the_undoped_band's": 1.04, "at_each_pair_of_k_points": [1.07, 1.07, 1.06, 0.98], "with_only_the_seven_nearest_put_down_to_the_array": 1.02, "with_the_array's_own_slowing": 0.98, "weight_kept_percent": 90, "on_the_dopant_percent": 4.6, "mostly_in_its_shell": "s", "on_the_replaced_atom_when_undoped_percent": 2.2}, "notes": ["The dopant's effect on the Fermi level's depth is uncertain, as another method's note shows."]}, "r²SCAN, a meta-GGA": {"k_mesh": "6×6×6, shifted off Γ", "spin": "It was run without spin.", "outcome": "Each dopant gives 1 free electron to the host's conduction band, or 1.4×10²¹ cm⁻³.", "undoped_gap_eV": 1.919, "gap_change_eV": 0.03, "conduction_edge": {"shift_eV": -0.078, "weight_kept_percent": 88, "on_the_dopant_percent": 4.6, "split_between": [{"shift_eV": -0.228, "weight_percent": 38}, {"shift_eV": 0.036, "weight_percent": 50}, {"shift_eV": 0.088, "weight_percent": 9}]}, "valence_edge": {"shift_eV": -0.108, "weight_kept_percent": 95, "on_the_dopant_percent": 1.9}, "next_valleys": [{"band": "conduction", "at": "0.21 of the way from Γ to Z", "from_the_edge_when_undoped_eV": 0.133, "change_eV": -0.031}, {"band": "conduction", "at": "R", "from_the_edge_when_undoped_eV": 0.264, "change_eV": -0.074}], "free_electrons": {"with_the_dopant": {"fermi_level_above_the_conduction_edge_eV": 0.37, "fermi_level_above_the_valence_edge_eV": 2.319, "optical_mass_in_electron_masses": 0.442, "unscreened_plasma_energy_eV": 2.06}, "undoped_in_a_uniform_background": {"gap_change_eV": -0.021, "fermi_level_above_the_conduction_edge_eV": 0.383, "optical_mass_in_electron_masses": 0.443, "unscreened_plasma_energy_eV": 2.06}, "undoped_with_rigid_bands": {"fermi_level_above_the_conduction_edge_eV": 0.377, "optical_mass_in_electron_masses": 0.443, "optical_mass_by_axis": {"across c": 0.495, "along c": 0.366}, "unscreened_plasma_energy_eV": 2.06, "states_at_the_fermi_level_per_eV_cm3": 7.2e+21}, "rigid_bands'_change_with_spin_orbit_coupling": {"fermi_level's_depth_eV": 0.023, "optical_mass_percent": 1}}, "band_at_the_fermi_surface": {"slope_over_the_undoped_band's": 1.0, "at_each_pair_of_k_points": [1.04, 1.04, 1.03, 0.93], "with_only_the_seven_nearest_put_down_to_the_array": 0.99, "with_the_array's_own_slowing": 0.96, "weight_kept_percent": 91, "on_the_dopant_percent": 4.0, "mostly_in_its_shell": "s", "on_the_replaced_atom_when_undoped_percent": 2.1}, "notes": ["The dopant's effect on the Fermi level's depth is uncertain, as another method's note shows."]}, "TASK, a meta-GGA made for band gaps": {"k_mesh": "6×6×6, shifted off Γ", "spin": "It was run without spin.", "outcome": "Each dopant gives 1 free electron to the host's conduction band, or 1.4×10²¹ cm⁻³.", "undoped_gap_eV": 2.309, "gap_change_eV": 0.006, "conduction_edge": {"shift_eV": -0.107, "weight_kept_percent": 99, "on_the_dopant_percent": 2.5}, "valence_edge": {"shift_eV": -0.114, "weight_kept_percent": 94, "on_the_dopant_percent": 1.8}, "next_valleys": [{"band": "conduction", "at": "0.21 of the way from Γ to Z", "from_the_edge_when_undoped_eV": 0.373, "change_eV": -0.016}, {"band": "conduction", "at": "R", "from_the_edge_when_undoped_eV": 0.367, "change_eV": -0.059}], "free_electrons": {"with_the_dopant": {"fermi_level_above_the_conduction_edge_eV": 0.54, "fermi_level_above_the_valence_edge_eV": 2.855, "optical_mass_in_electron_masses": 0.461, "unscreened_plasma_energy_eV": 2.02}, "undoped_in_a_uniform_background": {"gap_change_eV": -0.033, "fermi_level_above_the_conduction_edge_eV": 0.531, "optical_mass_in_electron_masses": 0.454, "unscreened_plasma_energy_eV": 2.03}, "undoped_with_rigid_bands": {"fermi_level_above_the_conduction_edge_eV": 0.54, "optical_mass_in_electron_masses": 0.454, "optical_mass_by_axis": {"across c": 0.503, "along c": 0.38}, "unscreened_plasma_energy_eV": 2.03, "states_at_the_fermi_level_per_eV_cm3": 6.9e+21}}, "band_at_the_fermi_surface": {"slope_over_the_undoped_band's": 0.98, "at_each_pair_of_k_points": [1.04, 1.05, 0.94, 0.94], "with_only_the_seven_nearest_put_down_to_the_array": 0.97, "with_the_array's_own_slowing": 0.96, "weight_kept_percent": 91, "on_the_dopant_percent": 4.4, "mostly_in_its_shell": "s", "on_the_replaced_atom_when_undoped_percent": 2.4}, "notes": ["The dopant's effect on the Fermi level's depth is uncertain, as another method's note shows.", "This method puts another state lowest at the conduction edge's k-point than the others do, so its edge and its change of gap are that state's."]}, "LAK, a meta-GGA made for gaps and bonding": {"k_mesh": "6×6×6, shifted off Γ", "spin": "It was run without spin.", "outcome": "Each dopant gives 1 free electron to the host's conduction band, or 1.4×10²¹ cm⁻³.", "undoped_gap_eV": 2.322, "gap_change_eV": 0.034, "conduction_edge": {"shift_eV": -0.072, "weight_kept_percent": 88, "on_the_dopant_percent": 4.6, "split_between": [{"shift_eV": -0.223, "weight_percent": 38}, {"shift_eV": 0.042, "weight_percent": 50}, {"shift_eV": 0.165, "weight_percent": 11}]}, "valence_edge": {"shift_eV": -0.107, "weight_kept_percent": 94, "on_the_dopant_percent": 1.8}, "next_valleys": [{"band": "conduction", "at": "0.21 of the way from Γ to Z", "from_the_edge_when_undoped_eV": 0.137, "change_eV": -0.011}, {"band": "conduction", "at": "R", "from_the_edge_when_undoped_eV": 0.324, "change_eV": -0.098}], "free_electrons": {"with_the_dopant": {"fermi_level_above_the_conduction_edge_eV": 0.348, "fermi_level_above_the_valence_edge_eV": 2.704, "optical_mass_in_electron_masses": 0.485, "unscreened_plasma_energy_eV": 1.97}, "undoped_in_a_uniform_background": {"gap_change_eV": 0.0, "fermi_level_above_the_conduction_edge_eV": 0.355, "optical_mass_in_electron_masses": 0.487, "unscreened_plasma_energy_eV": 1.96}, "undoped_with_rigid_bands": {"fermi_level_above_the_conduction_edge_eV": 0.358, "optical_mass_in_electron_masses": 0.486, "optical_mass_by_axis": {"across c": 0.54, "along c": 0.406}, "unscreened_plasma_energy_eV": 1.96, "states_at_the_fermi_level_per_eV_cm3": 7.4e+21}}, "band_at_the_fermi_surface": {"slope_over_the_undoped_band's": 1.0, "at_each_pair_of_k_points": [1.04, 1.04, 1.04, 0.94], "with_only_the_seven_nearest_put_down_to_the_array": 0.99, "with_the_array's_own_slowing": 0.96, "weight_kept_percent": 91, "on_the_dopant_percent": 4.2, "mostly_in_its_shell": "s", "on_the_replaced_atom_when_undoped_percent": 2.2}, "notes": ["The dopant's effect on the Fermi level's depth is uncertain. Against the uniform background it's -0.01 eV by the sampled k-points, but -0.04 eV by the two cells' own k-meshes, of a depth of 0.35 eV."]}, "agreement": "The methods agree on the number of free carriers. At the undoped lattice the gap changes by no more than 0.01 eV in HSE06 and TASK, and widens in r²SCAN and LAK. Against the rigid bands', the optical mass changes by no more than 8% in HSE06, r²SCAN, TASK and LAK."}, "repeat_in_a_second_code": {"method": "This case was drawn to be run in PBEsol in both VASP and Quantum ESPRESSO 7.5 (PseudoDojo's norm-conserving potentials, at 90 Ry), on the same structure and k-points. That tests the programs and potentials, and not the functional or our unfolding, since both take VASP's weights. Nor are these strains predictions, as the atoms aren't at rest in PBEsol.", "gap_change_eV": {"VASP": 0.036, "Quantum ESPRESSO": 0.036, "difference_percent": 0}, "conduction_band's_slope_over_the_undoped_one's": {"VASP": 1.003, "Quantum ESPRESSO": 1.005, "difference_percent": 0}, "linear_strain_over_the_dopants'_density_ang3": {"VASP": 0.01, "Quantum ESPRESSO": 0.01}}, "run_times": ["PBEsol bands of the doped cell in Quantum ESPRESSO (32 atoms): 450 s on 32 vCPUs (AMD EPYC).", "PBEsol bands of the undoped cell in Quantum ESPRESSO (32 atoms): 276 s on 32 vCPUs (Intel Xeon)."]}